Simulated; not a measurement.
{"formula": "Ti3Al", "space_group": "Pm-3n", "property": "magnetic ground state among collinear orders", "method": {"name": "r²SCAN", "program": "dft", "known_error": "On metals with no moment on V to Ni or in an f shell in our tests, it told rightly whether a magnet has a net moment or is an antiferromagnet in 4 of 7, gave moments to 7 of 18 that have no magnetic order, and made weak magnets' moments several times too large. Its competing phases and elements may have used one too. Put on one zero, their energies agreed within 0.13 meV per atom in nine of ten, but about one magnetic run in fifty ended in another state."}, "notes": ["The moments are spins alone, and a site's is that within a sphere whose radius is about 0.4 of its atom's shortest bond.", "The polarisation is averaged over about 0.1 eV.", "r²SCAN can give a metal moments that are too large, or that the real one lacks, and can choose the wrong order."], "caution": "Some of these results are doubtful; see the notes after them.", "values": {"magnetic_order": "ferromagnetic", "kind_of_order_is_decided_in_this_method": false, "net_moment_μB_per_formula_unit": 0.72, "magnetisation_T": 0.12, "site_moments_μB": {"Ti": [0.72, 0.1, -0.34]}, "spin_polarisation_at_fermi_level_percent": 23, "list_of_orders": [{"order": "the ground state's order (spins opposed in half of the Ti–Ti pairs at 2.57 Å and all at 3.15 Å)", "energy_meV_per_magnetic_atom": -1.2}, {"order": "parallel spins (0.7 μB on Ti)", "energy_meV_per_magnetic_atom": 0}, {"order": "parallel spins (0.2 μB on Ti)", "energy_meV_per_magnetic_atom": 25}, {"order": "spins opposed in all of the Ti–Ti pairs at 2.57 Å (0.3 μB on only 1/3 of the Ti)", "energy_meV_per_magnetic_atom": 28}]}, "structure": {"cell": {"a": 5.123}, "sites": [["Ti", "6c", 0.25, 0, 0.5], ["Al", "2a", 0, 0, 0]], "relaxed_in": "r²SCAN", "starting_structure": "a calculated one from the Alexandria database"}, "ground_state": {"method": "r²SCAN", "program": "dft", "energy_above_hull_meV_per_atom": 66}, "notes_on_the_results": {"notes": ["By their coarse meshes of k-points, the list's energies can be several meV off.", "The crystal lies 66 meV per atom above another structure of this formula, one from the Materials Project in space group P6_3/mmc.", "The magnetic order is undecided, since the runs disagree on how the lowest states rank. One of them has opposed spins and no net moment, and the values are for another. The opposed moments on Ti are too small to count in the order's name, and over 0.5 μB they would make it ferrimagnetic.", "This is the lowest state found from 14 collinear starts. The list's distances and energies, per magnetic atom, are from rougher runs with fewer k-points, on the structure relaxed from parallel spins. The differences below zero are too small for those runs to tell, and weren't followed up. The list leaves out further states, from +29 up. The atoms that count as magnetic here are 1/3 of the Ti.", "In its magnetic order, a distortion shifts atoms by up to 0.01 Å, which is averaged out in the structure that is given."]}}